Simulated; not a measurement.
{"formula": "Ba2BiSbO6", "space_group": "R-3", "property": "point defect", "of": {"defect": "Sb on Bi's site"}, "method": {"name": "r²SCAN supercell at one k-point, searched from several starting structures in PBEsol, corrected for its size, and set against HSE06's band edges", "program": "VASP 6.6.1, with our DFT code for the band edges and the permittivity, and pydefect 0.10.1 for the correction"}, "notes": ["Charges from +2 to −2 were calculated, in a supercell of 60 atoms whose images lie 10.4 Å apart. There, at one mean-value k-point, away from Γ, VASP relaxed 16 defect structures with PBEsol, and then, with r²SCAN, the best at each charge that the defect held. A relaxation stops, often at its first step in the second functional, once it is predicted to gain under 4 meV more in the first or 8 meV in the second, and that gain is counted. One that runs out of steps may have up to 50 meV left. The size correction (after Kumagai and Oba) uses a static permittivity of 29 to 35 by axis.", "An electron that might trap itself beside it wasn't sought. Only the nearest neighbours are listed, so longer bonds may be left out. In such a compound of Bi, HSE06's gap may be too wide as well as too narrow, and the levels' depths err with it. The edges' error also passes into the formation energies of charged states, and of those with a shallow or localised carrier.", "The remaining notes are on the crystal's structure and ground state.", "With spin–orbit coupling a gap in r²SCAN is usually too narrow, so it needn't be nearer the real one than the gap without."], "caution": "Some of these results are doubtful; see the notes after them.", "structure": {"cell": {"a": 6.08, "c": 14.73}, "sites": [["Ba", "6c", 0, 0, 0.251], ["Bi", "3a", 0, 0, 0], ["Sb", "3b", 0, 0, 0.5], ["O", "18f", 0.027, 0.4679, 0.2448]], "relaxed_in": "r²SCAN", "starting_structure": "a measured one from the Crystallography Open Database"}, "values": {"host_band_gap_eV": 2.87, "stable_charges": [2, 0, -2], "transition_levels": [{"charges": "+2/0", "above_valence_band_eV": 1.57, "below_conduction_band_eV": 1.3}, {"charges": "0/-2", "above_valence_band_eV": 2.7, "below_conduction_band_eV": 0.16}], "formation_energy_with_fermi_level_at_valence_band_top_eV": {"+2": -2.46, "+1": -0.54, "0": 0.67, "-1": 3.75, "-2": 6.08}, "formation_energy_with_fermi_level_in_mid_gap_eV": 0.41, "growth_for_these_energies": {"favours_the_defect": "most", "chemical_potentials_from_elements_at_0_K_eV": {"Sb": -0.75, "Bi": -0.43}, "in_equilibrium_with": ["solid Ba₄Sb₂O₉ (structure by analogy)", "solid BaSb₂O₆ from the Materials Project", "solid Ba₂Sb₂O₅ from the Materials Project"]}, "opposite_growth": {"chemical_potentials_from_elements_at_0_K_eV": {"Sb": -4.14, "Bi": -1.72}, "in_equilibrium_with": ["solid BaBiO₃ from the Materials Project"], "adds_to_formation_energy_eV": 2.1}, "capture_of_a_carrier": {"charge_before": 1, "captures": "electron", "zero_phonon_line_eV": 1.65, "relaxation_energy_eV": 0.78, "mean_phonon_energy_meV": 59, "huang_rhys_factor": 13.2, "classical_barrier_to_nonradiative_capture_eV": 0.25, "emission_peak_if_radiative_eV": 0.87, "emission_width_at_300_K_eV": 0.56}}, "ground_state": {"method": "r²SCAN", "program": "our DFT code", "energy_above_hull_meV_per_atom": 0, "magnetic_order": "none"}, "notes_on_the_results": {"notes": ["Aligned by the mean electrostatic potential, HSE06's valence-band top lies 0.41 eV below r²SCAN's, and its conduction-band bottom 0.14 eV above r²SCAN's, whose gap is 2.31 eV with the supercell's settings. These values leave out spin–orbit coupling, which narrows the ground state's gap by 0.27 eV. Unless it is said below, a deep level stays put while those edges move, so its depth changes by that edge's shift.", "The level (+2/0) takes more than one electron at once (negative U), and there the charge +1 lies 0.35 eV higher. The level (0/−2) takes more than one electron at once (negative U), and there the charge −1 lies 0.38 eV higher.", "At a charge of 0, it has 6 O at 2.23 to 2.30 Å, where Bi had 6 O at 2.32 Å. At a charge of +2, it has 6 O at 2.05 Å, where Bi had 6 O at 2.32 Å. At a charge of −2, it has 6 O at 1.93 to 2.49 Å, where Bi had 6 O at 2.32 Å.", "At a charge of +1 the defect can capture an electron from the conduction-band bottom, which frees 1.65 eV. The atoms then move, by 1.8 amu^½ Å in mass-weighted distance, and give 0.78 eV to phonons, so the emission peaks at 0.87 eV. Of that relaxation, 0.28 eV is the correction for the cell's size, mostly for the ions' polarisation beyond it. The motion and its forces are only those within the cell. By the forces that set off that motion, the phonons' mean energy is 59 meV, and so the Huang–Rhys factor is 13. That makes the band 0.50 eV wide at half its height in the cold, and 0.56 eV at 300 K. The two states' parabolas cross 0.25 eV up, which is the classical barrier to capture without light. Any error in HSE06's gap passes into these energies. This capture is at the level (+1/0), 1.21 eV above the valence-band top and 1.65 eV below the conduction-band bottom. That isn't among the levels above, since the state at a charge of +1 misses being stable by 0.35 eV where it comes nearest. In that state, with one unpaired electron, it has 6 O at 2.16 Å, where Bi had 6 O at 2.32 Å. Stiff modes rule the phonons' mean energy, so the Huang–Rhys factor is a lower bound. In our tests in GaN, this method's emission peaks were 0.15 to 0.9 eV too low.", "At a charge of +2 at least one starting structure didn't settle, or rearranged the whole cell, and is left out. That near the conduction-band bottom, and at so high a charge, (0/−2) may not lie in the gap at all, given the error of the correction for the cell's size.", "O₂ is taken as no richer than at 1000 K and 1 bar, and all else is at 0 K. With the Fermi level less than 1.23 eV above the valence-band top its energy is below zero, so it would form until it had pushed the Fermi level back.", "The remaining notes are on the crystal's structure and ground state.", "Without spin–orbit coupling, a wide gap in r²SCAN of an oxide of Bi is typically within about 10% of the measured edge of absorption."], "on_the_method": {"known_error": "This sort of defect wasn't checked systematically, but donors' levels deeper than 0.1 eV were 0.4 eV from measured ones on average, and anion vacancies' 0.6 eV; formation energies were 0.5 eV off for Schottky and Frenkel pairs, nearly all in halides, and a like calculation of neutral oxygen vacancies was 0.8 eV off."}}, "run_times": {"this_property": ["Our DFT code, r²SCAN single point (10 atoms, 4×4×4 k-mesh): 6 s on 4 vCPUs (AMD EPYC).", "Our DFT code, HSE06 single point with band energies (10 atoms, 4×4×4 k-mesh, bands at 2 k-points): 34 s on 16 vCPUs (AMD EPYC).", "Our DFT code, r²SCAN single point with band energies (10 atoms, 5×5×5 k-mesh, bands at 4 k-points): 9 s on 4 vCPUs (AMD EPYC).", "Our DFT code, r²SCAN DFPT Γ-point phonons, permittivity and Born charges with their ground state (10 atoms, 4×4×4 k-mesh, further k-points of its own for the field's response): 26 s on 16 vCPUs (AMD EPYC).", "pydefect, finite-size charge corrections, 18 runs: 1 to 3 s each on 4 vCPUs (AMD EPYC), summing to 36 s.", "Its runs, timed or not, include those on the perfect crystal, and any on an element, but not those behind its hull of competing phases."]}}